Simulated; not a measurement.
{"formula": "Zn2GeSiAs4", "space_group": "I-42m", "property": "Seebeck coefficient against doping and temperature", "of": {"carriers": "electrons"}, "method": {"name": "Boltzmann equation at a constant relaxation time, on r²SCAN's bands with spin–orbit coupling", "program": "The DFT code and BoltzTraP2 26.3.1", "known_error": "In our tests on six undoped semimetals at 300 K, it had the wrong sign in four, and missed the measured coefficients by 9 to 177 μV/K. In later tests with the DFT code on ScAs and WSi₂, whose bands overlap by over 1 eV, it had the right signs, and missed their small coefficients by up to 7 μV/K. In our tests on 18 doped crystals with gaps under 1 eV in r²SCAN, it missed 76 measured coefficients by 24 μV/K in the median, and nine in ten by under 100."}, "notes": ["BoltzTraP2 interpolated the bands from 297 k-points that symmetry leaves distinct, and misses further points near the edges by about 1 meV.", "Each mass is that of one parabolic band with as many electrons and the same conductivity or Seebeck coefficient. Those are of the electrons alone, and count the undoped crystal's own among them.", "The values without an axis are for grains of all orientations side by side.", "While one sign of carrier conducts, the coefficient depends on how the relaxation time changes with energy, and not on its length. The second set of values has scattering in proportion to the density of states, which in doped crystals missed measurements by more, nearly always falling short, and sometimes had the wrong sign. Among undoped semimetals it had the measured sign in CoSi, NbP, NbAs, TaAs and ScAs, but on r²SCAN's bands not in Fe₂VAl.", "Doping only moves the Fermi level in the static crystal's bands, which is crude at 10²¹ per cm³. Phonon drag and polarons are left out, and whether the crystal can be so doped or so heated isn't calculated."], "caution": "Some of these results are doubtful; see the notes after them.", "values": {"net_doping_per_cm3": [1e+18, 1e+19, 1e+20, 1e+21], "seebeck_coefficient_microvolt_per_K": {"300 K": [-62, -116, -46, null], "600 K": [-43, -83, -90, null], "900 K": [-34, -55, -117, null]}, "seebeck_coefficient_with_scattering_by_density_of_states_microvolt_per_K": {"300 K": [-88, -79, -15, null], "600 K": [-93, -91, -35, null], "900 K": [-86, -85, -51, null]}, "seebeck_coefficient_by_axis_microvolt_per_K": {"a": {"300 K": [-63, -116, -47, null], "600 K": [-49, -88, -92, null], "900 K": [-44, -64, -122, null]}, "c": {"300 K": [-58, -113, -44, null], "600 K": [-25, -68, -82, null], "900 K": [-4, -26, -98, null]}}, "conductivity_over_relaxation_time_1e18_per_ohm_m_s": {"300 K": [1.1, 1.9, 14, null], "600 K": [3.2, 3.6, 13, null], "900 K": [6.4, 6.6, 13, null]}, "conductivity_over_relaxation_time_by_axis_1e18_per_ohm_m_s": {"a": {"300 K": [1.2, 2.1, 16, null], "600 K": [3.6, 4.1, 15, null], "900 K": [7.2, 7.5, 15, null]}, "c": {"300 K": [0.81, 1.4, 9.5, null], "600 K": [2.4, 2.7, 9.1, null], "900 K": [4.7, 4.9, 8.8, null]}}, "undoped_seebeck_coefficient_microvolt_per_K": {"300 K": -46, "600 K": -38, "900 K": -32}, "undoped_seebeck_coefficient_with_scattering_by_density_of_states_microvolt_per_K": {"300 K": -86, "600 K": -93, "900 K": -86}, "undoped_seebeck_coefficient_by_axis_microvolt_per_K": {"a": {"300 K": -47, "600 K": -44, "900 K": -41}, "c": {"300 K": -40, "600 K": -20, "900 K": -2}}, "undoped_conductivity_over_relaxation_time_1e18_per_ohm_m_s": {"300 K": 1.0, "600 K": 3.2, "900 K": 6.4}, "undoped_conductivity_over_relaxation_time_by_axis_1e18_per_ohm_m_s": {"a": {"300 K": 1.2, "600 K": 3.6, "900 K": 7.2}, "c": {"300 K": 0.78, "600 K": 2.4, "900 K": 4.7}}, "undoped_carriers_of_each_sign_per_cm3": {"300 K": 4.1e+18, "600 K": 1.4e+19, "900 K": 3.2e+19}, "fermi_level_above_the_conduction_band_bottom_eV": {"300 K": [0.02, 0.06, 0.24, null], "600 K": [0.04, 0.06, 0.23, null], "900 K": [0.06, 0.07, 0.21, null]}, "conductivity_mass_in_electron_masses": {"300 K": [0.17, 0.17, 0.21, null], "600 K": [0.19, 0.19, 0.21, null], "900 K": [0.21, 0.21, 0.23, null]}, "seebeck_mass_in_electron_masses": {"300 K": [0.27, 0.27, 0.34, null], "600 K": [0.3, 0.3, 0.35, null], "900 K": [0.34, 0.34, 0.38, null]}, "highest_power_factor_over_relaxation_time_1e10_W_per_m_K2_s": {"300 K": 3.4, "600 K": 13, "900 K": 34}, "doping_at_that_power_factor_per_cm3": {"300 K": 3e+19, "600 K": 5e+20, "900 K": 6e+20}, "seebeck_coefficient_at_that_power_factor_microvolt_per_K": {"300 K": -86, "600 K": -53, "900 K": -81}, "with_a_coefficient_of_at_least_100_microvolt_per_K": {"highest_power_factor_over_relaxation_time_1e10_W_per_m_K2_s": {"300 K": 3.3, "600 K": 10, "900 K": 23}, "doping_at_that_power_factor_per_cm3": {"300 K": 2e+19, "600 K": 7e+19, "900 K": 2e+20}, "seebeck_coefficient_at_that_power_factor_microvolt_per_K": {"300 K": -101, "600 K": -101, "900 K": -101}}, "overlap_of_these_bands_eV": 0.03}, "structure": {"cell": {"a": 5.563, "c": 11.353}, "sites": [["Zn", "4d", 0, 0.5, 0.25], ["Ge", "2a", 0, 0, 0], ["Si", "2b", 0, 0, 0.5], ["As", "8i", 0.2434, 0.2434, 0.3743]], "relaxed_in": "r²SCAN", "starting_structure": "a calculated one from the Alexandria database"}, "ground_state": {"method": "r²SCAN", "program": "dft", "energy_above_hull_meV_per_atom": 35, "magnetic_order": "none"}, "notes_on_the_results": {"notes": ["The undoped crystal's own electrons and holes change the coefficient by 10 μV/K or more up to 10¹⁹ per cm³ at 300 K, up to 10¹⁹ at 600 K and up to 10²⁰ at 900 K, and the second set's often at heavier doping and lower temperature too. Those values hang on the overlap, and on giving electrons and holes the same relaxation time. r²SCAN can close a real gap. HSE06 gives these bands a gap of 0.35 eV.", "The bands have an overlap of 0.03 eV, against a gap of 0.06 eV without spin–orbit coupling. A narrow gap or an overlap can change much with the method, and these results with it.", "Within 0.3 eV of their bottom, the conduction bands have minima at the zone-boundary point k = (0.5, 0.5, 0) (2 valleys) and at Γ (one valley, 0.11 eV higher). Here k is in the reciprocal axes of the conventional cell. Valleys with a barrier of under 15 meV between them count as one.", "The undoped values hang on the overlap, and the coefficient above all on the assumption that electrons and holes have the same relaxation time.", "A null Seebeck coefficient at one doping is where the Fermi level would lie over 0.5 eV beyond the overlap, which wasn't calculated.", "The highest power factor is sought among the dopings of 10¹⁷ to 10²¹ per cm³ that give the coefficient the carriers' own sign, and leave the Fermi level within 0.5 eV of the overlap. At 600 and 900 K it is still rising at one of those limits. At 300, 600 and 900 K its coefficient is under 100 μV/K in size, so the carriers' own conduction of heat would leave a poor thermoelectric.", "The remaining notes are on the crystal's structure and ground state.", "In r²SCAN, a gap as narrow as this crystal's is often half the real one, or less."]}, "run_times": {"this_property": ["r²SCAN+SOC single point with band energies, 4 runs (8 atoms, 288 k-points): from 19 s (bands at 30 k-points) to 29 s (bands at 90 k-points) on 16 vCPUs (AMD EPYC), summing to 1.7 min.", "BoltzTraP2, band interpolation and Boltzmann transport (8 atoms, 10 bands, 297 irreducible k-points): 10 s on 4 vCPUs (Intel Xeon).", "BoltzTraP2, band interpolation and search for valleys (8 atoms, 10 bands, 297 irreducible k-points): 9 s on 4 vCPUs (Intel Xeon).", "Together these used 28 vCPU-minutes."]}}